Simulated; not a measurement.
{"formula": "TlCd(NO2)3", "space_group": "R3", "property": "point defect", "of": {"defect": "Cd vacancy"}, "method": {"name": "HSE06 supercell at one k-point, with the atoms held where r²SCAN left them after a search in PBEsol, and corrected for its size", "program": "VASP 6.6.1, with our DFT code for the band gap and the permittivities, and pydefect 0.10.1 for the correction", "known_error": "This sort of defect wasn't checked systematically, but donors' levels deeper than 0.1 eV were 0.3 eV from measured ones on average, and anion vacancies' 0.5 eV; it binds localised holes less deeply than our study in r²SCAN, by up to 2 eV in the widest gaps."}, "notes": ["Charges from +2 to −2 were calculated, in a supercell of 88 atoms whose images lie 10.7 Å apart. There, at one mean-value k-point, away from Γ, VASP relaxed 34 defect structures with PBEsol, and then, with r²SCAN, the best at each charge that the defect held. A relaxation stops, often at its first step in the second functional, once it is predicted to gain under 4 meV more in the first or 8 meV in the second, and that gain is counted. One that runs out of steps may have up to 50 meV left. The size correction (after Kumagai and Oba) uses a static permittivity of 10.5 to 10.8 by axis.", "Each charge's spin was chosen at a k-point that splits degenerate levels, and in PBEsol unless another came close there, so a higher one may be the true one.", "In such a compound of Tl, HSE06's gap may be too wide as well as too narrow, and the levels' depths err with it.", "The remaining notes are on the crystal's structure and ground state.", "The gap of an oxide of Zn, Cd, In or tetravalent Sn in r²SCAN is often half the real one.", "With spin–orbit coupling a gap in r²SCAN is usually too narrow, so it needn't be nearer the real one than the gap without."], "caution": "Some of these results are doubtful; see the notes after them.", "structure": {"cell": {"a": 7.615, "c": 9.151}, "sites": [["Tl", "3a", 0, 0, 0], ["Cd", "3a", 0, 0, 0.4758], ["N", "9b", 0.1699, 0.7814, 0.32], ["O", "9b", 0.0013, 0.7671, 0.2945], ["O", "9b", 0.1119, 0.3764, 0.4265]], "relaxed_in": "r²SCAN", "starting_structure": "a calculated one from the Materials Project"}, "values": {"host_band_gap_eV": 3.85, "stable_charges": null, "transition_levels": [{"charges": "+1/-1", "above_valence_band_eV": null, "below_conduction_band_eV": null}, {"charges": "-1/-2", "above_valence_band_eV": 1.3, "below_conduction_band_eV": 2.55}]}, "ground_state": {"method": "r²SCAN", "program": "our DFT code", "energy_above_hull_meV_per_atom": 106, "magnetic_order": "none"}, "notes_on_the_results": {"notes": ["VASP then ran HSE06 on five of the defect's structures and on the perfect cell, with the atoms held. Those are the states that were stable in r²SCAN or might become so, and the hybrid hasn't tested any other charge. The valence-band top is the perfect cell's highest level, moved by r²SCAN's step from its k-point to the true top, and the gap of 3.9 eV is HSE06's by our DFT code. These values leave out spin–orbit coupling, which narrows the ground state's gap by 0.14 eV.", "The study in r²SCAN has these doubts. At a charge of +1, but for the move of the valence-band top to HSE06's, holes are bound hardly more deeply than in the perfect crystal, if at all, and may lie on the host. So that charge isn't counted. With the Fermi level at the valence-band top, Tl on Cd's site and a distant vacancy of Tl together cost 1.3 eV less, so there this vacancy may turn into such a pair. By this method a hole also traps itself in the perfect crystal, by 0.70 eV, so no more than the rest of its depth binds it to the defect. Whether a charge more positive than −1 is stable isn't known, since that turns on an energy that this method can't give. The hybrid ran only on its structures, so a level beside a charge of +1 isn't settled here either.", "As the Fermi level rises through the gap, the defect's charge seems to go from +1 to −1, then −2. (+1/−1) isn't settled, and came out 1.05 eV above the valence-band top and 2.81 eV below the conduction-band bottom. It takes more than one electron at once, but there the charge 0 lies 0.07 eV higher, so near that a negative U isn't shown. (−1/−2) lies 1.30 eV above the valence-band top and 2.55 eV below the conduction-band bottom.", "Counting from the valence-band top, the study from r²SCAN's energies, in the same gap, has (+2/+1) at 0.30 eV; (+1/−1) unsettled at 0.81 eV; (−1/−2) at 2.02 eV. That study's energy at a charge of −1 isn't plain r²SCAN's, whose self-interaction tends to spread a carrier. The trapped hole's energy is taken from its orbital, as calculated in the same structure without that carrier. Not all of that study's levels are settled.", "At a charge of −2, its 6 nearest O (at first 2.43 to 2.59 Å away) move about 0.1 Å outwards, and its 6 nearest N (at first 2.46 to 2.94 Å away) move about 0.05 Å outwards. At a charge of −1, with one unpaired electron and 90% of the atoms' spin on two O and one N, its 6 nearest O (at first 2.43 to 2.59 Å away) move by up to 0.2 Å outwards and 0.1 Å inwards, and its 6 nearest N (at first 2.46 to 2.94 Å away) move by up to 0.1 Å outwards and 0.2 Å inwards. At a charge of +1, with three unpaired electrons, its 6 nearest O (at first 2.43 to 2.59 Å away) move by under 0.05 Å on average, and its 6 nearest N (at first 2.46 to 2.94 Å away) move about 0.15 Å inwards.", "At a charge of +2, HSE06 leaves a force of 1.9 eV/Å, net of any in the perfect cell, on an atom of a localised state that misses being stable by 0.20 eV, so that state might gain up to some tenths of an eV by relaxing. With self-interaction taken out, the study in r²SCAN traps a hole 2.02 eV from the valence-band top, at a charge of −1. Methods can differ by half an eV or more on such a carrier, even on one structure.", "At a charge of +2 at least one starting structure didn't settle, or rearranged the whole cell, and is left out. At a charge of 0 or above, the vacancy's holes can bond the anions around it in many ways. So further starting structures brought those anions together, or moved one towards the empty site. The most promising new structures, if any, were also relaxed in r²SCAN, and count where it finds them clearly lower. A still lower one isn't ruled out.", "In r²SCAN another spin lay about as low at a charge of +1. The hybrid wasn't run with that spin, so such a charge may be more stable than it seems here.", "The remaining notes are on the crystal's structure and ground state.", "Learned potentials relaxed some other structures of this formula and put them higher, and DFT didn't calculate them, so one may still be lower."]}, "run_times": {"this_property": ["Our DFT code, r²SCAN single point (11 atoms, 250 k-points): 20 s on 4 vCPUs (Intel Xeon).", "Our DFT code, HSE06 single point with band energies (11 atoms, 54 k-points, bands at 2 k-points): 25 s on 16 vCPUs (AMD EPYC).", "Our DFT code, r²SCAN single point with band energies (11 atoms, 128 k-points, bands at 4 k-points): 13 s on 4 vCPUs (Intel Xeon).", "Our DFT code, r²SCAN DFPT Γ-point phonons, permittivity and Born charges with their ground state (11 atoms, 108 k-points, further k-points of its own for the field's response): 20 s on 16 vCPUs (AMD EPYC).", "pydefect, finite-size charge corrections, 41 runs: 2 to 7 s each on 4 vCPUs (AMD EPYC), summing to 2.0 min.", "Its runs, timed or not, include those on the perfect crystal, and the semilocal search for the defect's structures."]}}